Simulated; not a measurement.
{"formula": "Ag4BrCl2F", "space_group": "Pmn2_1", "property": "spin–orbit splittings at the band edges", "method": {"name": "r²SCAN with spin–orbit coupling", "program": "dft", "known_error": "In our tests on 11 semiconductors with no atom heavier than tellurium, r²SCAN's split-off energies were typically 5% under the measured ones (in Carrier and Wei, arXiv:cond-mat/0403409), while its gaps are usually too narrow, and its spin splittings have had only one test against measurement (Sakano et al., arXiv:1205.3005)."}, "notes": ["The bands, and so the gap, were made self-consistent with spin–orbit coupling, with no atom moved.", "Coordinates of k are in the reciprocal axes of the conventional cell.", "The remaining notes are on the crystal's structure and ground state.", "r²SCAN+rVV10 puts Cu's and Ag's filled d levels too high, so such a compound's gap is typically 1 to 2 eV too narrow, and can close."], "caution": "The crystal's structure or ground state is in some doubt; see the notes after the results.", "structure": {"cell": {"a": 8.046, "b": 7.638, "c": 5.467}, "sites": [["Ag", "2a", 0, 0.0353, 0.0159], ["Ag", "2a", 0, 0.6517, 0.5], ["Ag", "4b", 0.2903, 0.6741, 1.0143], ["Br", "2a", 0, 0.0492, 0.5175], ["Cl", "4b", 0.2002, 0.3367, 0.0166], ["F", "2a", 0, 0.7363, 0.0298]], "relaxed_in": "r²SCAN+rVV10", "starting_structure": "a calculated one from the Alexandria database"}, "values": {"r²SCAN_gap_without_the_coupling_eV": 1.19, "r²SCAN_gap_with_the_coupling_eV": 1.17, "valence_top_at": "near k = (0, 0, 0.48)", "conduction_bottom_at": "Γ", "valence_spin_splitting_meV": 0, "conduction_spin_splitting_meV": 0, "conduction_spin_splitting_coefficient_α_eV_Å": "under 0.05"}, "ground_state": {"method": "r²SCAN+rVV10", "program": "dft", "energy_above_hull_meV_per_atom": 55, "magnetic_order": "none"}, "notes_on_the_results": {"notes": ["Without the coupling, neither edge is a threefold level that lies clear of the other bands, so no split-off energy is given.", "Spins at the valence edge: the band's two branches lie within 1 meV of each other. The edge lies 0.024 Å⁻¹ from the zone-boundary point k = (0, 0, 0.5), where time reversal makes them meet, and 7.7 meV higher than the band there. That is more than the splitting, so the edge has been moved by something else, and no linear coefficient describes it.", "Spins at the conduction edge: the band's two branches lie within 1 meV of each other. Near Γ they have no splitting that is linear in k, or one with a coefficient under 0.05 eV Å.", "The remaining notes are on the crystal's structure and ground state.", "The crystal's relaxation moved far from the starting structure."]}, "run_times": {"this_property": ["r²SCAN single point, 2 runs (16 atoms): 16 s (24 k-points) and 47 s (120 k-points) on 4 vCPUs (Intel Xeon).", "r²SCAN single point with band energies (16 atoms, 24 k-points, bands at 56 k-points): 17 s on 16 vCPUs (Intel Xeon).", "r²SCAN single point with band energies, 5 runs (16 atoms, 24 k-points): from 29 s (bands at 18 k-points) to 46 s (bands at 15 k-points) on 4 vCPUs (Intel Xeon), summing to 3.1 min.", "r²SCAN+SOC single point with band energies (16 atoms, 24 k-points, with a search for the band edges over many further k-points): 2.1 min on 16 vCPUs (Intel Xeon).", "Together these used 55 vCPU-minutes."]}}